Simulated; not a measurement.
{"material": "amorphous Al₇₇La₂₃ oxynitride with 17% N", "family": "amorphous high-κ oxides", "design": {"base": "Al", "second": "La", "second_percent": 23, "third": null, "third_percent": 0, "fourth": null, "fourth_percent": 0, "nitrogen": 17}, "nominal_atomic_percent": {"Al": 32.32, "La": 9.65, "N": 9.86, "O": 48.16}, "method": "One cell of this glass, which learned potentials quenched from the melt and DFT then relaxed. One cell's values scatter about the glass's. Springs kept the hot anions from pairing. So fast a quench leaves more disorder than a real glass has, and the composition may really crystallise or unmix. VASP then calculated the cells in r²SCAN+rVV10 at one k-point, without spin. A cell counts as relaxed if no force is over 0.15 eV/Å. A learned potential proposes how the ions follow a strain or a field, and directions in which it slides are pinned. That can leave one cell's modulus a fifth too high. The moduli are Voigt's averages, an upper bound. Neighbours are counted within 1.32 times the cation's usual distance to its three nearest anions, and their means are over the cations. The mean bond length averages each kind of bond's median. The formation energy is from the elements' crystals and molecules, whose runs had their own cutoff and k-meshes, with no correction. The electrons' responses are plain r²SCAN's. The spectrum is of independent electrons on a finer mesh, with the empty bands raised by HSE06's shift. Tauc's line is fitted where α is 30,000 to 200,000 per cm, and no gap is given where it ends well below the cells' lowest transitions. The index is at 633 nm, from ε∞ in a finite field, with that spectrum's dispersion.", "check_against_measurements": {"summary": "Against measurements on dense films and bulk glasses of oxides and oxynitrides, this method's mean error, and its root-mean-square error in a change, were: density 1% low and 5% (45 cases); Young's modulus 18% low and 21% (29 cases); index 1% high and 3% (34 cases); dielectric constant κ 3% low and 37% (76 cases); Tauc gap 13% low and 23% (31 cases, and 1 with no value). Over amorphous materials of all sorts, they were 1% high and 2% for 50 bond lengths, and 1% high and 13% for 53 coordination numbers. No formation energy or thermal conductivity was compared.", "properties": {"density": {"bar": "met", "least_change_taken_as_resolved": "12%"}, "Young's modulus": {"bar": "missed, with an error in a change of 21% (23% among films), against a bar of 11% and 64% for predicting no change", "least_change_taken_as_resolved": "26%"}, "refractive index": {"bar": "missed, with an error in a change of 4.1% among films, against a bar of 3.5% and 19% for predicting no change", "least_change_taken_as_resolved": "7%"}, "dielectric constant κ": {"bar": "missed, with an error in a change of 37% (45% among films), against a bar of 15% and 90% for predicting no change", "least_change_taken_as_resolved": "57%"}, "Tauc gap": {"bar": "missed, with an error in a change of 23%, against a bar of 9% and 39% for predicting no change", "least_change_taken_as_resolved": "26%"}, "mean bond length": {"bar": "missed, with an error in a change of 2.7% among films, against a bar of 2% and 22% for predicting no change", "least_change_taken_as_resolved": "4%"}, "mean coordination number": {"bar": "missed, with an error in a change of 13% (15% among films), against a bar of 10% and 69% for predicting no change", "least_change_taken_as_resolved": "17%"}}}, "atoms_in_the_cell": {"Al": 33, "La": 9, "N": 10, "O": 48}, "density_g_per_cm3": 3.94, "youngs_modulus_gpa": 113.343, "mean_coordination": 4.762, "mean_bond_length_angstrom": 2.025, "formation_energy_ev_per_atom": -2.971, "static_dielectric_constant": 11.82, "refractive_index": 1.837, "tauc_gap_ev": 4.962, "bulk_modulus_gpa": 102.385, "shear_modulus_gpa": 43.08, "electronic_dielectric_constant": 3.294, "hse06_gap_between_levels_at_gamma_ev": 4.325, "failures": [], "structure_from_the_learned_potential": {"cubic_cell_side_angstrom": 10.878, "positions_angstrom": {"Al": [[2.477, 7.625, 6.204], [7.019, 9.511, 5.063], [10.43, 1.427, 6.488], [0.588, 4.005, 10.134], [4.819, 9.713, 6.371], [0.142, 0.486, 2.135], [10.364, 7.292, 9.53], [1.106, 6.253, 1.077], [9.811, 7.916, 1.686], [8.659, 5.772, 3.987], [8.215, 3.189, 4.557], [5.601, 4.139, 5.024], [4.526, 6.542, 1.081], [5.412, 1.785, 7.007], [2.594, 7.851, 9.355], [6.826, 1.688, 1.924], [7.847, 6.67, 0.742], [0.417, 3.998, 5.016], [9.987, 1.552, 9.932], [8.242, 2.535, 7.522], [1.453, 1.349, 4.286], [8.742, 10.731, 0.836], [5.66, 7.858, 10.025], [3.239, 5.702, 3.522], [2.267, 1.49, 0.329], [1.299, 3.626, 2.269], [4.65, 0.209, 3.58], [5.807, 8.287, 2.547], [3.158, 4.428, 0.459], [9.038, 4.869, 9.14], [0.704, 9.266, 7.641], [3.887, 2.669, 2.922], [10.373, 6.528, 6.643]], "La": [[6.987, 6.302, 6.771], [8.32, 9.652, 8.122], [2.519, 0.931, 8.1], [9.005, 3.814, 1.432], [5.987, 4.181, 9.413], [10.298, 9.011, 4.649], [2.611, 8.916, 1.54], [2.867, 4.708, 7.192], [5.829, 0.507, 10.118]], "N": [[7.899, 4.241, 7.911], [7.248, 4.775, 4.618], [3.889, 7.923, 10.639], [6.251, 7.477, 0.9], [2.777, 5.859, 1.635], [0.65, 7.951, 6.384], [0.374, 4.558, 1.024], [0.965, 2.331, 5.752], [8.823, 6.462, 2.308], [2.822, 2.885, 1.442]], "O": [[4.605, 9.704, 2.515], [6.429, 9.327, 9.421], [8.767, 0.151, 9.988], [0.579, 2.119, 2.887], [9.21, 6.834, 8.049], [0.401, 5.044, 6.419], [8.876, 2.18, 5.863], [8.552, 10.023, 5.704], [4.831, 4.936, 0.348], [6.804, 2.546, 0.39], [10.709, 5.467, 9.326], [9.221, 7.68, 0.011], [9.762, 9.729, 1.9], [0.712, 10.699, 3.741], [8.011, 5.244, 10.598], [5.586, 10.58, 4.954], [9.702, 3.322, 10.017], [3.201, 1.273, 3.935], [6.021, 6.509, 8.933], [9.85, 1.274, 0.989], [0.287, 10.714, 6.746], [1.674, 4.416, 3.795], [2.341, 4.302, 9.759], [7.972, 2.322, 3.05], [4.322, 4.178, 3.74], [5.249, 1.593, 2.635], [5.895, 2.471, 5.495], [0.589, 7.609, 2.157], [2.886, 6.327, 5.131], [0.951, 1.97, 10.009], [7.106, 8.564, 3.656], [6.846, 1.58, 8.068], [9.715, 1.623, 8.109], [1.152, 7.357, 10.428], [2.152, 9.466, 8.638], [6.3, 8.736, 6.529], [2.835, 6.927, 7.861], [4.549, 7.031, 2.887], [3.304, 9.115, 5.916], [1.559, 0.097, 1.145], [9.209, 6.816, 5.305], [9.74, 4.204, 4.099], [5.055, 5.005, 6.463], [10.396, 8.955, 8.865], [3.546, 0.884, 10.201], [4.67, 0.204, 7.438], [4.16, 2.721, 7.861], [7.118, 0.041, 1.372]]}}, "structure_relaxed_by_dft": {"cubic_cell_side_angstrom": 10.871, "positions_angstrom": {"Al": [[2.467, 7.625, 6.196], [7.028, 9.513, 5.069], [10.436, 1.441, 6.5], [0.579, 4.009, 10.125], [4.812, 9.704, 6.357], [0.131, 0.477, 2.144], [10.361, 7.292, 9.532], [1.107, 6.248, 1.096], [9.802, 7.915, 1.683], [8.656, 5.764, 3.982], [8.233, 3.182, 4.544], [5.597, 4.128, 5.005], [4.527, 6.542, 1.089], [5.392, 1.79, 7.001], [2.593, 7.839, 9.36], [6.829, 1.674, 1.921], [7.836, 6.676, 0.739], [0.423, 4.002, 5.009], [9.98, 1.555, 9.931], [8.234, 2.529, 7.515], [1.451, 1.34, 4.299], [8.738, 10.711, 0.822], [5.655, 7.854, 10.019], [3.241, 5.7, 3.511], [2.264, 1.486, 0.335], [1.293, 3.611, 2.277], [4.651, 0.215, 3.578], [5.813, 8.283, 2.553], [3.151, 4.431, 0.451], [9.021, 4.868, 9.139], [0.715, 9.272, 7.642], [3.889, 2.668, 2.916], [10.359, 6.528, 6.649]], "La": [[6.97, 6.296, 6.761], [8.331, 9.603, 8.13], [2.511, 0.917, 8.111], [8.99, 3.829, 1.431], [5.98, 4.162, 9.41], [10.284, 8.979, 4.622], [2.611, 8.92, 1.53], [2.857, 4.707, 7.178], [5.835, 0.514, 10.099]], "N": [[7.894, 4.244, 7.897], [7.247, 4.759, 4.598], [3.891, 7.917, 10.637], [6.243, 7.479, 0.903], [2.785, 5.858, 1.631], [0.638, 7.954, 6.385], [0.381, 4.551, 1.026], [0.965, 2.347, 5.75], [8.824, 6.449, 2.296], [2.819, 2.886, 1.436]], "O": [[4.604, 9.696, 2.518], [6.422, 9.321, 9.41], [8.757, 0.152, 9.967], [0.576, 2.107, 2.887], [9.192, 6.863, 8.042], [0.402, 5.052, 6.413], [8.871, 2.176, 5.86], [8.566, 10.001, 5.73], [4.83, 4.933, 0.343], [6.816, 2.543, 0.386], [10.689, 5.469, 9.314], [9.208, 7.688, 0.011], [9.761, 9.726, 1.908], [0.696, 10.687, 3.754], [8.0, 5.25, 10.589], [5.591, 10.572, 4.948], [9.687, 3.326, 10.016], [3.198, 1.266, 3.924], [6.018, 6.507, 8.923], [9.845, 1.262, 0.98], [0.341, 10.749, 6.792], [1.681, 4.415, 3.79], [2.332, 4.311, 9.742], [7.985, 2.299, 3.045], [4.328, 4.18, 3.721], [5.248, 1.592, 2.622], [5.843, 2.457, 5.478], [0.584, 7.609, 2.173], [2.873, 6.338, 5.112], [0.95, 1.968, 10.008], [7.118, 8.561, 3.662], [6.827, 1.59, 8.059], [9.708, 1.642, 8.112], [1.151, 7.335, 10.431], [2.168, 9.449, 8.634], [6.299, 8.732, 6.526], [2.824, 6.925, 7.854], [4.553, 7.03, 2.891], [3.293, 9.115, 5.888], [1.555, 0.101, 1.159], [9.198, 6.798, 5.309], [9.744, 4.204, 4.083], [5.044, 4.991, 6.448], [10.418, 8.95, 8.875], [3.553, 0.871, 10.215], [4.652, 0.209, 7.418], [4.159, 2.726, 7.882], [7.111, 0.03, 1.359]]}}, "run_times": ["melt and quench on the learned potential PET-MAD-S 1.6 (with VASP's single points, to correct its pressure), 6 runs (98 to 100 atoms): 5,404 to 6,011 s each on 4 vCPUs (Intel Xeon).", "r²SCAN+rVV10 relaxation in VASP, 6 runs (98 to 100 atoms): 391 to 1,079 s each on 16 vCPUs (AMD EPYC, Intel Xeon).", "r²SCAN response to a field in VASP, 4 runs (100 atoms): 1,031 to 2,675 s each on 16 vCPUs (AMD EPYC, Intel Xeon).", "r²SCAN+rVV10 force constants in VASP, 4 runs (100 atoms): 653 to 1,198 s each on 16 vCPUs (AMD EPYC).", "r²SCAN+rVV10 elastic constants in VASP, 6 runs (98 to 100 atoms): 725 to 2,167 s each on 16 vCPUs (AMD EPYC, Intel Xeon).", "HSE06 levels in VASP, 4 runs (100 atoms): 161 to 271 s each on 16 vCPUs (AMD EPYC, Intel Xeon).", "r²SCAN optical spectrum in VASP, 4 runs (100 atoms): 593 to 936 s each on 16 vCPUs (AMD EPYC, Intel Xeon)."]}